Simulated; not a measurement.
{"formula": "Rb3Tl2PaSe6", "space_group": "C2/m", "property": "plasma frequency and Fermi velocity", "method": {"name": "r²SCAN+rVV10", "program": "The DFT code and BoltzTraP2 26.3.1", "known_error": "In our tests on 28 metals, its plasma frequencies missed the measured ones by 13% in the median and were mostly too high, most of all in the magnets Fe and FeSn, at 1.7 and 2.6 times the measured."}, "notes": ["BoltzTraP2 interpolated the bands from 3419 irreducible k-points. The sums over the Fermi surface are at 300 K, without spin–orbit coupling. The plasma frequency is Drude's, unscreened. All electrons are taken to have one mean free path λ, which isn't calculated. Correlations that make electrons heavier are left out.", "In reality an actinide's 5f bands are much changed by spin–orbit coupling and by correlation, which are left out, so these figures are only a rough guide wherever those bands reach the Fermi level.", "The remaining notes are on the crystal's structure and ground state.", "Few compounds of Pa have been made, so a missing competing phase is likelier than usual."], "caution": "Some of these results are doubtful; see the notes after them.", "structure": {"cell": {"a": 7.484, "b": 12.968, "c": 8.218, "beta": 107.34}, "sites": [["Rb", "2a", 0, 0, 0], ["Rb", "4g", 0, 0.3216, 0], ["Tl", "4h", 0, 0.1638, 0.5], ["Pa", "2d", 0, 0.5, 0.5], ["Se", "4i", 0.2649, 0, 0.708], ["Se", "8j", 0.2208, 0.3462, 0.7005]], "relaxed_in": "r²SCAN+rVV10", "starting_structure": "a calculated one from the Alexandria database"}, "values": {"plasma_frequency_eV": 1.21, "rms_fermi_velocity_1e5_m_per_s": 2.77, "resistivity_times_mean_free_path_1e-16_ohm_m2": 97.1, "lowest_plasma_frequency_eV": 0.13, "highest_plasma_frequency_eV": 1.62, "resistivity_times_mean_free_path_along_best_axis_1e-16_ohm_m2": 56.4, "resistivity_times_mean_free_path_along_worst_axis_1e-16_ohm_m2": null}, "ground_state": {"method": "r²SCAN+rVV10", "program": "dft", "energy_above_hull_meV_per_atom": 51, "magnetic_order": "none"}, "notes_on_the_results": {"notes": ["The plasma frequency is 1.62 eV along a, 1.34 along b and 0.13 normal to the ab plane, with a root mean square of 1.21. On their own k-mesh, these sums have 0.23 states per eV and atom at the Fermi level.", "The resistivity times λ is 56.4 × 10⁻¹⁶ Ω m² along a, 76.8 along b and 6700 normal to the ab plane, with a harmonic mean of 97.1. A product of over 999 isn't given as a value, since it is only rough, and the k-mesh's noise can make it far too low.", "A plasma frequency under 0.2 eV may be mostly the k-mesh's noise.", "In this method it has few carriers, whose number rests on a slight overlap of the bands, so these figures are only rough."]}, "run_times": {"this_property": ["r²SCAN+rVV10 single point with band energies, 10 runs (12 atoms, 120 k-points): from 17 s (bands at 64 k-points) to 6.9 min (bands at 1,709 k-points) on 16 vCPUs (Intel Xeon), summing to 14 min.", "BoltzTraP2, band interpolation and Boltzmann transport, 4 runs (12 atoms, 2 bands): from 2 s (64 irreducible k-points) to 5 s (1,162 irreducible k-points) on 4 vCPUs (AMD EPYC), summing to 12 s.", "BoltzTraP2, band interpolation and Boltzmann transport (12 atoms, 2 bands, 3,419 irreducible k-points): 29 s on 32 vCPUs (AMD EPYC).", "Together these used 4.1 vCPU-hours."]}}